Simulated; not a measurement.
{"formula": "In3WO7", "space_group": "P1", "property": "electric field gradients and quadrupole couplings", "method": {"name": "r²SCAN+U (U = 3 eV on W)", "program": "dft", "known_error": "In our tests on 74 crystals, none a known magnet or with a U, 83 quadrupole couplings lay typically 10% from the measured ones, but small ones can be far off, and in four salts with nearly degenerate d orbitals Fe's Mössbauer splittings were mostly 1.6 to 3 times too large."}, "notes": ["The gradients are for atoms at rest. Vzz is the tensor's principal value of largest size. A coupling is the size of eQVzz/h, for the isotope's tabulated quadrupole moment Q (Stone, IAEA, INDC(NDS)-0833, 2021). A site's number counts its element's sites in the structure's order.", "Spin–orbit coupling is left out, which can move the gradients at and beside In and W. In our tests it moved some heavy elements' by next to nothing, and Bi's in Bi₂Se₃ by over half.", "We haven't compared a gradient at W1 and W2 with measurement, so the known error doesn't cover it.", "The gradients are those of the magnetic state, whose order, uneven filling of the orbitals or slight distortion can give a site a gradient or an asymmetry that the structure's symmetry forbids. Where it makes a site's atoms differ, the largest is given. An NQR line leaves out the hyperfine field of that order, which would split it.", "The remaining notes are on the crystal's structure and ground state.", "The gap in r²SCAN+U may be too narrow, but a U on Mo or W can also open a gap in a crystal that is really a metal.", "The magnetic orders were compared without spin–orbit coupling, which is strong on W, and can change which is lowest.", "r²SCAN+U can choose the wrong magnetic order, or give one to a crystal that really has none.", "A U can give moments to a compound with one d electron that really has none, as it does the metal SrVO₃, and VO₂, whose ions really pair.", "With a U, an order of the d orbitals can distort a crystal far more than it really does."], "caution": "Some of these results are doubtful; see the notes after them.", "structure": {"cell": {"a": 6.184, "b": 6.353, "c": 7.195, "alpha": 89.95, "beta": 89.95, "gamma": 71.29}, "sites": [["In", "1a", 0, 0, 0], ["In", "1a", 0.0063, 0.9527, 0.5007], ["In", "1a", 0.4748, 0.4747, 0.4954], ["In", "1a", 0.4873, 0.9997, 0.7533], ["In", "1a", 0.5186, 0.9523, 0.2532], ["In", "1a", 0.533, 0.4777, 0.9956], ["W", "1a", 0.0085, 0.4732, 0.2528], ["W", "1a", 0.9991, 0.4798, 0.7546], ["O", "1a", 0.0575, 0.5689, 0.504], ["O", "1a", 0.0982, 0.1348, 0.7257], ["O", "1a", 0.1148, 0.1471, 0.2858], ["O", "1a", 0.3088, 0.4659, 0.2163], ["O", "1a", 0.3187, 0.4138, 0.7788], ["O", "1a", 0.3815, 0.822, 0.5091], ["O", "1a", 0.3844, 0.833, 0.9956], ["O", "1a", 0.6211, 0.1199, 0.4961], ["O", "1a", 0.6229, 0.1298, 0.0088], ["O", "1a", 0.6873, 0.5438, 0.2772], ["O", "1a", 0.6984, 0.4889, 0.7163], ["O", "1a", 0.8934, 0.8081, 0.7832], ["O", "1a", 0.9102, 0.8202, 0.2273], ["O", "1a", 0.9484, 0.3756, 0.0044]], "relaxed_in": "r²SCAN+U (U = 3 eV on W)", "starting_structure": "a calculated one from the Alexandria database"}, "values": {"sites": {"In1": {"Vzz_1e21_V_per_m2": -5.89, "asymmetry": 0.93, "Vzz_axis": "at 28° to its shortest bond (to O)", "isotope": "115In", "quadrupole_coupling_size_MHz": 110, "highest_NQR_line_MHz": 17.0}, "In2": {"Vzz_1e21_V_per_m2": 6.64, "asymmetry": 0.86, "Vzz_axis": "at 77° to its shortest bond (to O)", "isotope": "115In", "quadrupole_coupling_size_MHz": 124, "highest_NQR_line_MHz": 19.4}, "In3": {"Vzz_1e21_V_per_m2": -12.2, "asymmetry": 0.96, "Vzz_axis": "towards a neighbouring O", "isotope": "115In", "quadrupole_coupling_size_MHz": 228, "highest_NQR_line_MHz": 35.0}, "In4": {"Vzz_1e21_V_per_m2": 11.4, "asymmetry": 0.43, "Vzz_axis": "at 75° to its shortest bond (to O)", "isotope": "115In", "quadrupole_coupling_size_MHz": 213, "highest_NQR_line_MHz": 35.0}, "In5": {"Vzz_1e21_V_per_m2": 10.8, "asymmetry": 0.46, "Vzz_axis": "towards a neighbouring O", "isotope": "115In", "quadrupole_coupling_size_MHz": 202, "highest_NQR_line_MHz": 33.0}, "In6": {"Vzz_1e21_V_per_m2": -11.5, "asymmetry": 0.96, "Vzz_axis": "towards a neighbouring O", "isotope": "115In", "quadrupole_coupling_size_MHz": 215, "highest_NQR_line_MHz": 33.0}, "W1": {"Vzz_1e21_V_per_m2": 21.5, "asymmetry": 0.6}, "W2": {"Vzz_1e21_V_per_m2": 21.9, "asymmetry": 0.6}, "O1": {"Vzz_1e21_V_per_m2": 1.82, "asymmetry": 0.98, "isotope": "17O", "quadrupole_coupling_size_MHz": 1.12, "highest_NQR_line_MHz": 0.298}, "O2": {"Vzz_1e21_V_per_m2": -2.54, "asymmetry": 0.17, "isotope": "17O", "quadrupole_coupling_size_MHz": 1.57, "highest_NQR_line_MHz": 0.469}, "O3": {"Vzz_1e21_V_per_m2": -3.74, "asymmetry": 0.19, "isotope": "17O", "quadrupole_coupling_size_MHz": 2.32, "highest_NQR_line_MHz": 0.689}, "O4": {"Vzz_1e21_V_per_m2": -3.56, "asymmetry": 0.8, "isotope": "17O", "quadrupole_coupling_size_MHz": 2.21, "highest_NQR_line_MHz": 0.603}, "O5": {"Vzz_1e21_V_per_m2": 2.73, "asymmetry": 0.46, "isotope": "17O", "quadrupole_coupling_size_MHz": 1.69, "highest_NQR_line_MHz": 0.487}, "O6": {"Vzz_1e21_V_per_m2": -2.58, "asymmetry": 0.78, "isotope": "17O", "quadrupole_coupling_size_MHz": 1.6, "highest_NQR_line_MHz": 0.438}, "O7": {"Vzz_1e21_V_per_m2": -1.99, "asymmetry": 0.66, "isotope": "17O", "quadrupole_coupling_size_MHz": 1.23, "highest_NQR_line_MHz": 0.346}, "O8": {"Vzz_1e21_V_per_m2": -1.91, "asymmetry": 0.7, "isotope": "17O", "quadrupole_coupling_size_MHz": 1.18, "highest_NQR_line_MHz": 0.328}, "O9": {"Vzz_1e21_V_per_m2": -2.81, "asymmetry": 0.56, "isotope": "17O", "quadrupole_coupling_size_MHz": 1.74, "highest_NQR_line_MHz": 0.494}, "O10": {"Vzz_1e21_V_per_m2": 2.75, "asymmetry": 0.44, "isotope": "17O", "quadrupole_coupling_size_MHz": 1.71, "highest_NQR_line_MHz": 0.494}, "O11": {"Vzz_1e21_V_per_m2": -3.39, "asymmetry": 0.96, "isotope": "17O", "quadrupole_coupling_size_MHz": 2.1, "highest_NQR_line_MHz": 0.558}, "O12": {"Vzz_1e21_V_per_m2": -3.31, "asymmetry": 0.19, "isotope": "17O", "quadrupole_coupling_size_MHz": 2.05, "highest_NQR_line_MHz": 0.611}, "O13": {"Vzz_1e21_V_per_m2": -2.44, "asymmetry": 0.17, "isotope": "17O", "quadrupole_coupling_size_MHz": 1.51, "highest_NQR_line_MHz": 0.451}, "O14": {"Vzz_1e21_V_per_m2": -1.74, "asymmetry": 0.75, "isotope": "17O", "quadrupole_coupling_size_MHz": 1.07, "highest_NQR_line_MHz": 0.296}}}, "ground_state": {"method": "r²SCAN+U", "program": "dft", "energy_above_hull_meV_per_atom": 81, "magnetic_order": "antiferromagnetic"}, "notes_on_the_results": {"notes": ["By Löwdin's projections, In3's p orbital along the axis of Vzz holds 0.40 electrons, and the two across it 0.38 each on average; In4's p orbital along the axis of Vzz holds 0.34 electrons, and the two across it 0.38 each on average; In6's p orbital along the axis of Vzz holds 0.40 electrons, and the two across it 0.38 each on average. These counts move charge from anions to cations, so they compare only between sites with like neighbours, and to about 0.03 electron. In our tests an imbalance of under 0.2 electron followed the gradient poorly.", "Where the asymmetry is near 1, Vzz's sign and axis say little.", "The remaining notes are on the crystal's structure and ground state.", "The crystal's structure is within 0.1 Å of space group P2_1.", "The crystal's relaxation began in space group C222_1 with 22 atoms in the primitive cell, and didn't keep that symmetry.", "The electrons with a U may settle in several states, and this is the lowest that a search found in this cell."]}, "run_times": {"this_property": ["r²SCAN+U single point with electric field gradients (44 atoms, 192 k-points, spin-polarised): 25 min on 16 vCPUs (AMD EPYC).", "r²SCAN+U single point (44 atoms, 192 k-points, spin-polarised): 6.8 min on 32 vCPUs (AMD EPYC).", "Together these used 10 vCPU-hours."]}}